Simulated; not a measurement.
{"formula": "LiHo3Ge2O8F2", "space_group": "C2/c", "property": "point defect", "of": {"defect": "Cl on O's site", "site": ["O", "8f", 0.1556, 0.4313, 0.3665]}, "method": {"name": "r²SCAN supercell at one k-point, searched from several starting structures in PBEsol, relaxed in VASP, given its energies by single points in our DFT code, corrected for its size, and set against HSE06's band edges", "program": "VASP 6.6.1 for the supercells' structures, with our DFT code for their energies, our DFT code for the band edges and the permittivity, and pydefect 0.10.1 for the correction", "known_error": "Twenty donors' levels were 0.15 eV from measured ones on average, but the seven deeper than 0.1 eV were 0.4 off and the worst 1.4; formation energies were 0.5 eV off for Schottky and Frenkel pairs, nearly all in halides, and a like calculation of neutral oxygen vacancies was 0.8 eV off. All those tests but the oxygen vacancies' had VASP's energies for the supercells, and not our DFT code's. The cells weren't relaxed again in our DFT code, which would usually change the energies only slightly. A capture's relaxation and emission peak are more sensitive to that."}, "notes": ["Aligned by the mean electrostatic potential, HSE06's valence-band top lies 0.78 eV below r²SCAN's, and its conduction-band bottom 0.32 eV above r²SCAN's, whose gap is 5.08 eV with the supercell's settings. The 4f electrons of Ho are held in the core, so any band edge, level or trapping that they would bring is left out. Unless it is said below, a deep level stays put while those edges move, so its depth changes by that edge's shift.", "The remaining notes are on the crystal's structure and ground state.", "Ho is calculated as trivalent, with its 4f electrons held in the core, so their moment and levels are left out. Its PAW file is pslibrary's, regenerated with an added f projector that was set by agreement with VASP.", "The gap in r²SCAN is usually too narrow, but the 4f levels that are left out, above all Pr's and Tb's, can really lie inside a wide gap, and make the real one narrower still."], "caution": "Some of these results are doubtful; see the notes after them.", "structure": {"cell": {"a": 17.533, "b": 5.04, "c": 11.574, "beta": 130.71}, "sites": [["Li", "4c", 0.25, 0.25, 0], ["Ho", "4e", 0, 0.7104, 0.25], ["Ho", "8f", 0.1212, 0.2939, 0.1496], ["Ge", "8f", 0.1455, 0.2645, 0.4901], ["O", "8f", 0.0329, 0.4229, 0.4283], ["O", "8f", 0.1321, 0.0796, 0.9756], ["O", "8f", 0.1556, 0.4313, 0.3665], ["O", "8f", 0.2285, 0.4055, 0.6712], ["F", "8f", 0.0701, 0.0929, 0.6676]], "relaxed_in": "r²SCAN", "starting_structure": "a measured one from the Crystallography Open Database"}, "values": {"host_band_gap_eV": 6.18, "stable_charges": [1, -1], "transition_levels": [{"charges": "+1/-1", "above_valence_band_eV": 4.14, "below_conduction_band_eV": 2.04}], "formation_energy_with_fermi_level_at_valence_band_top_eV": {"+1": -1.46, "0": 2.92, "-1": 6.82}, "formation_energy_with_fermi_level_in_mid_gap_eV": 1.63, "growth_for_these_energies": {"favours_the_defect": "most", "chemical_potentials_from_elements_at_0_K_eV": {"Cl": -2.0, "O": -2.91}, "in_equilibrium_with": ["the phases into which the crystal would decompose, in its place", "elemental Ge", "solid LiF from the Materials Project", "solid HoOF from the Materials Project", "solid Ho₂Ge₂O₇ from the Materials Project", "solid LiCl from the Materials Project", "solid Ho₃O₂F₅ (structure by analogy)"]}, "capture_of_a_carrier": {"charge_before": -1, "captures": "hole", "zero_phonon_line_eV": 3.9, "relaxation_energy_eV": 1.57, "mean_phonon_energy_meV": 49, "huang_rhys_factor": 32.2, "classical_barrier_to_nonradiative_capture_eV": 0.87, "emission_peak_if_radiative_eV": 2.33, "emission_width_at_300_K_eV": 0.76}}, "ground_state": {"method": "r²SCAN", "program": "our DFT code", "energy_above_hull_meV_per_atom": 7, "magnetic_order_without_4f_moments": "none"}, "notes_on_the_results": {"notes": ["Charges from +1 to −1 were calculated, in a supercell of 96 atoms whose images lie 11.6 Å apart. There, at one mean-value k-point, away from Γ, VASP relaxed 13 defect structures with PBEsol, and then, with r²SCAN, the best at each charge that the defect held. A relaxation stops, often at its first step in the second functional, once it is predicted to gain under 4 meV more in the first or 8 meV in the second, and that gain is counted. One that runs out of steps may have up to 50 meV left. The size correction (after Kumagai and Oba) uses a static permittivity of 11.4 to 16.5 by axis. Of three sites it is on the one that is lowest at a charge of +1, by 0.18 and 0.29 eV in PBEsol. Its other charges were started only there, and on another site its levels may differ. Of the four sites that O has, only three were calculated.", "The formation energies and levels are from single points in our DFT code with r²SCAN, at the same k-point, on the structures that VASP relaxed: the perfect cell's and the defect's at charges of +1, 0 and −1. The elements' energies are our DFT code's too, as the chemical potentials are. The structures, the spins, the orbitals that decide which states count and the relaxation that follows a capture are VASP's. So are r²SCAN's own gap and band edges above, and the energy by which the perfect crystal traps a carrier, which therefore compares only roughly with the energies here. Our DFT code holds the 4f electrons of Ho in the core too, with an f projector that was set by agreement with VASP.", "The level (+1/−1) takes more than one electron at once (negative U), and there the charge 0 lies 0.24 eV higher.", "At a charge of +1, it has 2 Ge at 2.26 to 2.78 Å, 1 Li at 2.62 Å and 2 Ho at 2.69 to 2.81 Å, where O had 2 Ge at 1.76 to 2.89 Å, 1 Li at 2.09 Å and 2 Ho at 2.27 to 2.54 Å, and lies 0.4 Å off the site, and one Li atom has moved 1.4 Å away from the defect's site. At a charge of −1, it has 1 Li at 2.50 Å, 1 F at 2.67 Å, 4 Ho at 2.68 to 3.49 Å, 4 O at 2.73 to 2.91 Å and 2 Ge at 2.96 to 3.33 Å, where O had 2 Ge at 1.76 to 2.89 Å, 1 Li at 2.09 Å, 2 Ho at 2.27 to 2.54 Å and 2 O at 2.92 to 2.98 Å, and lies 1.5 Å off the site, and one Li atom has moved 1.2 Å off its site.", "These energies put the crystal 7 meV per atom above its competing phases of other formulas, which is within the functional's error, so it is taken as level with them, which narrows the chemical potentials' range or fixes them.", "At a charge of −1 the defect can capture a hole from the valence-band top, which frees 3.90 eV. The atoms then move, by 5.5 amu^½ Å in mass-weighted distance, and give 1.57 eV to phonons, so the emission peaks at 2.33 eV. Of that relaxation, 0.41 eV is the correction for the cell's size, mostly for the ions' polarisation beyond it. The motion and its forces are only those within the cell. By the forces that set off that motion, the phonons' mean energy is 49 meV, and so the Huang–Rhys factor is 32. That makes the band 0.65 eV wide at half its height in the cold, and 0.76 eV at 300 K. The two states' parabolas cross 0.87 eV up, which is the classical barrier to capture without light. Any error in HSE06's gap passes into these energies. This capture is at the level (0/−1), 3.90 eV above the valence-band top and 2.28 eV below the conduction-band bottom. That isn't among the levels above, since the state at a charge of 0 misses being stable by 0.24 eV where it comes nearest. In that state, with one unpaired electron and 75% of the atoms' spin on one Ge, one O and one Cl, it has 1 Li at 2.52 Å, 2 Ge at 2.64 to 2.96 Å, 2 Ho at 2.68 to 2.77 Å, 3 O at 2.74 to 2.98 Å and 1 F at 2.76 Å, where O had 2 Ge at 1.76 to 2.89 Å, 1 Li at 2.09 Å, 2 Ho at 2.27 to 2.54 Å and 1 O at 2.92 Å, and lies 1.0 Å off the site, and one Li atom has moved 1.3 Å off its site. Stiff modes rule the phonons' mean energy, so the Huang–Rhys factor is a lower bound. The hole is taken from its band's edge, though by this method it first traps itself in this crystal, by 0.96 eV, which would lower the zero-phonon line by as much. In our tests in GaN, this method's emission peaks were 0.15 to 0.9 eV too low.", "Cl₂, F₂ and O₂ are taken as no richer than at 1000 K and 1 bar, and all else is at 0 K. With the Fermi level less than 1.46 eV above the valence-band top its energy is below zero, so it would form until it had pushed the Fermi level back.", "Only the nearest neighbours are listed, so longer bonds may be left out. HSE06 often makes so wide a gap too narrow, by a few tenths of an eV or, in the widest, by over 2 eV, so levels may lie further from one edge or both than is given, and one just inside the true gap may be missed. The edges' error also passes into the formation energies of charged states, and of those with a shallow or localised carrier."]}, "run_times": {"this_property": ["Our DFT code, r²SCAN single point (32 atoms, 24 k-points): 35 s on 4 vCPUs (Intel Xeon).", "Our DFT code, HSE06 single point (32 atoms, 24 k-points): 2.0 min on 16 vCPUs (AMD EPYC).", "Our DFT code, r²SCAN single point with band energies (32 atoms, 72 k-points, bands at 4 k-points): 17 s on 16 vCPUs (Intel Xeon).", "Our DFT code, r²SCAN DFPT Γ-point phonons, permittivity and Born charges with their ground state (32 atoms, 24 k-points, 24-point k-mesh for the field's response in a reduced basis): 26 min on 16 vCPUs (Intel Xeon).", "pydefect, finite-size charge corrections, 13 runs: 2 to 3 s each on 4 vCPUs, summing to 28 s.", "Our DFT code, r²SCAN single point, 4 runs (96 atoms, 1 k-point): from 7 s to 65 s (spin-polarised) on 16 vCPUs (Intel Xeon), summing to 2.0 min.", "Its runs, timed or not, include those on the perfect crystal, and any on an element, but not those behind its hull of competing phases."]}}